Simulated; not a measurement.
{"formula": "InTaO4", "space_group": "P2/c", "property": "the elastic constants, and the bulk, shear and Young's moduli, in HSE06", "method": {"name": "small strains in HSE06, starting from the crystal as relaxed in HSE06", "program": "dft", "run_in": "HSE06", "as_run": ["The DFT code strained the relaxed crystal in HSE06. Its stresses are corrected for a coarse k-mesh by runs of r²SCAN."], "in_general": "The crystal is relaxed in HSE06, with D3 dispersion if its ground state is in HSE06+D3 or has layers, chains or molecules, and strained slightly along each independent direction, in its magnetic order. Each cell's atoms are relaxed on a coarse k-mesh, and r²SCAN's change of stress on a fine one corrects for that, except in magnetic, correlated or nearly gapless insulators. The moduli are Hill's means at 0 K. The DFT code relaxes the crystal and each strained cell's atoms, and gives the stresses. Our own scripts combine them and fit the constants."}, "notes": ["The DFT code strained the relaxed crystal in HSE06. Its stresses are corrected for a coarse k-mesh by runs of r²SCAN."], "structure": {"cell": {"a": 4.837, "b": 5.798, "c": 5.163, "beta": 91.35}, "sites": [["In", "2e", 0, 0.1764, 0.25], ["Ta", "2f", 0.5, 0.6723, 0.25], ["O", "4g", 0.2398, 0.122, 0.5996], ["O", "4g", 0.2867, 0.396, 0.064]], "relaxed_in": "HSE06", "starting_structure": "a measured one from the Crystallography Open Database"}, "values": {"bulk_modulus_in_HSE06_in_GPa": 192, "shear_modulus_in_HSE06_in_GPa": 78, "Young's_modulus_in_HSE06_in_GPa": 205}, "notes_on_the_results": {"notes": ["Elastic constants in GPa (atoms relaxed under strains of about 1%, x along a and y in the plane of a and b): C₁₁ = 277, C₁₂ = 157, C₁₃ = 159, C₂₂ = 268, C₂₃ = 122, C₃₃ = 320, C₄₄ = 81.8, C₅₅ = 99.0, C₆₆ = 74.2, C₁₅ = 5.5, C₂₅ = −3.6, C₃₅ = 20.5, C₄₆ = −8.7.", "A polycrystal, by Hill's mean: bulk modulus 192 GPa, shear modulus 77.5 GPa, Young's modulus 205 GPa, Poisson's ratio 0.32.", "Held at HSE06's lattice and not its own, and with its atoms relaxed, r²SCAN gives a bulk modulus of 192 GPa and a shear modulus of 76.3 GPa."]}, "run_times": {"this_calculation": ["r²SCAN relaxation in a fixed cell for the elastic constants, 9 runs (12 atoms, 150 k-points): from 20 s (5 steps) to 82 s (7 steps) on 16 vCPUs, summing to 5.6 min.", "HSE06 relaxation in a fixed cell for the elastic constants, 8 runs (12 atoms, 24 k-points): from 34 s (4 steps) to 3.7 min (5 steps) on 16 vCPUs, summing to 13 min.", "r²SCAN single point for the elastic constants, 16 runs (12 atoms): from 6 s (24 k-points) to 28 s (150 k-points) on 4 vCPUs (Intel Xeon), summing to 4.1 min.", "Together these used 5.1 vCPU-hours."]}}